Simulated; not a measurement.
{"fragment": "cyclo[C(CCH2)CHCHCHCH]", "formula": "C7H6", "covered_by": "Si*, 14 in the cell, or 14.4 a nm²", "face": "CsCl-type RuSi(110)", "about": "Part of a network of reactions for the thermal atomic layer deposition of RuSi on itself. The slab was cut from the crystal at rev-vdW-DF2's lattice (a = 2.931 Å), and is 6.3 Å thick, with its lowest 50% of atoms held and Ru and Si outermost. In rev-vdW-DF2 it had the lowest surface energy of 8 endings of 5 low-index faces that aren't polar, each in its smallest cell, at chemical potentials midway between those of the film's equilibria with its two neighbouring solids. In rev-vdW-DF2's tests of this slab with Cl, CO and an adatom, a finer k-mesh than the energies' moved an energy of adsorption by up to 0.03 eV (1.5%), a wider cell (where the site was the same) by 0.02 eV (1.1%), and more held layers by 0.04 eV (2.2%), where the percentages are of those energies' mean size. The film is taken to be this form of the crystal, though it may grow in another, or be amorphous.", "method": "Plane-wave PAW DFT in our DFT code. rev-vdW-DF2 made the structures and vibrations, from starts that learned potentials proposed, and r²SCAN+rVV10, optB88-vdW and RPBE are single points on those structures. optB88-vdW is close kin to rev-vdW-DF2, so their agreement shows little. RPBE has no dispersion, so it binds large fragments too weakly, to the slab and to each other. A star marks what is adsorbed. Energies are electronic, with no zero-point energy unless they say so. PET-MAD ran with D3 dispersion. The slab is Ru32Si32, with its lowest 32 atoms held, in a cell of 0.97 nm² by 25 Å, with a dipole correction. Its k-mesh is 2×2 shifted for structures and 3×3 for energies, which are extrapolated from a Gaussian smearing of 0.2 eV. Each energy had a search for lower electronic states. rev-vdW-DF2's also tested for a magnet, and the other methods have spin only where it found one. In a bond or a structure the slab's atoms are marked (s) and the layer's (l), and z is from the slab's highest atom under the layer alone. Atoms count as bonded within 1.22 times the sum of their covalent radii plus 0.1 Å, and hollows of different stacking aren't told apart. Wavenumbers are with the slab held still, so by the reduced mass the stretch of a bond to one of its atoms is too low, by up to about half where that atom is much the lighter. The layer is held still too, so the stretch of a heavy atom's bond to one of its light atoms can be several times too low. The layer serves as the surface. Its atoms stay near their places in the lowest arrangement found in which all touch the slab, and none of the slab's moves by over about 1.8 Å. Each energy is taken against that layer alone. Whatever the equation names is added to the whole layer. Whether such a layer would form, or last at a process's temperature, isn't tested here.", "the_layer_alone_in_rev-vdW-DF2": {"copies_by_their_bonds": {"Si to 1 Ru and 1 Si": 10, "Si to 2 Ru and 1 Si": 4}, "contacts_of_bonding_length_between_copies": {"Si–Si": 22}}, "known_errors": ["Against 9 binding energies of H, O and small molecules on Ru, Rh and Ir, derived from measurements, the mean absolute error was 0.33 eV (29% of the mean size) in rev-vdW-DF2, 0.49 (43%) in r²SCAN+rVV10, 0.33 (29%) in optB88-vdW and 0.29 (25%) in RPBE. In rev-vdW-DF2, all of them were too strong. RPBE's error is mostly that of NH₃ and two alkanes, which it binds too weakly or not at all. In rev-vdW-DF2, 7 differences between them of over 0.2 eV (0.61 on average) were 25% off, and 100% had the right sign. So rev-vdW-DF2 missed our pass mark (0.2 eV and 25%, with differences under 50% off and 85% right in sign). Trends between faces are barely tested. No measured case had a halogen, a precursor or a large ligand, or was on Mo or a compound.", "That check is of clean faces. Among spectators only two values were checked, water's binding among O on Ru and CO's barrier to burning among O on Rh (with 0.44 of a layer, against the measured 0.5), and the mean absolute error was 0.18 eV (20% of the mean size) in rev-vdW-DF2, 0.33 (37%) in r²SCAN+rVV10, 0.18 (21%) in optB88-vdW and 0.27 (30%) in RPBE. These are too few for a pass.", "A lower arrangement may exist. A fragment that is no step's reactant has seldom had such a start.", "Of 161 random states and tops on covered faces, a search twice as long from another seed found one lower by over 0.1 eV for 29 (18%), by 1.12 eV at most, and only a higher one for 25. It found one for 1 of the 2 that had none.", "In 14 random cases with no spin in the narrower cells, VASP's r²SCAN+rVV10 gave the saddles' heights over their two ends within 0.008 eV of this program's on average (1.0% of their mean size), and 0.04 eV at worst."], "search": "The learned potential PET-MAD relaxed 112 starts, and then 96 changes to the lowest. Another learned potential relaxed the lowest again, with more starts. DFT relaxed 3 of the proposed structures.", "reaction": "cyclo[C(CCH2)CHCHCHCH](g) → cyclo[C(CCH2)CHCHCHCH]*", "its_energy_eV": {"covered": {"rev-vdW-DF2": -2.41, "r²SCAN+rVV10": -2.69, "optB88-vdW": -2.51, "RPBE": -0.8, "range": "1.89 eV, 90% of their mean size (0.28 eV without RPBE)", "signs": "agree"}, "clean": {"rev-vdW-DF2": -2.6, "r²SCAN+rVV10": -2.88, "optB88-vdW": -2.35, "RPBE": -0.62}}, "rise_from_the_clean_face_eV": {"rev-vdW-DF2": 0.19, "r²SCAN+rVV10": 0.2, "optB88-vdW": -0.16, "RPBE": -0.18, "range": "0.38 eV, 208% of their mean size (0.36 eV without RPBE)", "signs": "differ"}, "in_rev-vdW-DF2": {"bonded": "C to 1 Si (×4)", "bonded_on_the_clean_face": "C to 1 Ru (×5); C to 1 Ru and 1 Si; C to 1 Si", "bonds_to_the_slab_Å": {"C1–Si(l)": [1.91], "C4–Si(l)": [1.9], "C10–Si(l)": [1.98], "C12–Si(l)": [1.96]}, "own_bonds_Å": {"C1–C4": 1.49, "C4–C5": 1.37, "C5–C6": 1.45, "C6–C8": 1.36, "C8–C10": 1.48, "C5–C12": 1.51, "C10–C12": 1.55}, "bader_charge_e": -2.42, "bader_charges_e": {"C1": -0.62, "C4": -0.72, "C5": -0.02, "C6": -0.04, "C8": -0.04, "C10": -0.53, "C12": -0.59}, "work_function_eV": {"the_layer_alone": 4.31, "with_it": 3.81}, "structure_Å": "C1 0.00 0.00 4.19; H2 0.11 -1.05 4.52; H3 -0.57 0.56 4.94; C4 1.28 0.63 3.78; C5 1.77 1.81 4.28; C6 1.14 2.75 5.18; H7 0.21 2.58 5.71; C8 1.83 3.93 5.18; H9 1.53 4.83 5.73; C10 3.02 3.89 4.30; H11 3.94 4.25 4.78; C12 3.07 2.42 3.83; H13 3.90 1.89 4.33; Si(l) -0.84 0.09 2.47; Si(l) 1.97 0.04 2.11; Si(l) 2.90 4.84 2.57; Si(l) 3.46 2.13 1.94"}, "run_times": ["a search for a fragment's layers with the learned potential PET-MAD (84 atoms): 1,604 s on 16 vCPUs (AMD EPYC).", "anneals by molecular dynamics, and relaxations with a learned potential, and not DFT (78 atoms): 102 s on one shared H100.", "relaxations with a learned potential, and not DFT, 2 runs (78 to 91 atoms): 2 to 41 s each on one shared H100.", "rev-vdW-DF2 relaxation of a slab in our DFT code, 8 runs (78 to 91 atoms): 47 to 318 s each on 16 vCPUs (AMD EPYC, Intel Xeon).", "rev-vdW-DF2 single point on a slab in our DFT code, with a search for lower electronic states, 4 runs (78 to 91 atoms): 32 to 442 s each on 16 vCPUs (AMD EPYC, Intel Xeon).", "a search for a fragment's poses with the learned potential PET-MAD (91 atoms): 1,227 s on 16 vCPUs (Intel Xeon).", "r²SCAN+rVV10 single point on a slab in our DFT code, with a search for lower electronic states, 2 runs (78 to 91 atoms): 114 to 132 s each on 16 vCPUs (AMD EPYC).", "optB88-vdW single point on a slab in our DFT code, with a search for lower electronic states, 2 runs (78 to 91 atoms): 37 to 46 s each on 16 vCPUs (AMD EPYC).", "RPBE single point on a slab in our DFT code, with a search for lower electronic states, 2 runs (78 to 91 atoms): 26 to 36 s each on 16 vCPUs (AMD EPYC).", "rev-vdW-DF2 force constants of an adsorbate by finite differences in our DFT code, 3 runs (91 atoms): 313 to 422 s each on 16 vCPUs (AMD EPYC)."]}